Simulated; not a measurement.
{"formula": "Sc2InIO8", "space_group": "Cmmm", "property": "spin–orbit splittings at the band edges", "method": {"name": "r²SCAN with spin–orbit coupling", "program": "dft", "known_error": "In our tests on 11 semiconductors with no atom heavier than tellurium, r²SCAN's split-off energies were typically 5% under the measured ones (in Carrier and Wei, arXiv:cond-mat/0403409), while its gaps are usually too narrow, and its spin splittings have had only one test against measurement (Sakano et al., arXiv:1205.3005)."}, "notes": ["The bands, and so the gap, were made self-consistent with spin–orbit coupling, with no atom moved.", "The crystal has an inversion, which with time reversal keeps every level twofold, so no band's spins are split.", "The remaining notes are on the crystal's structure and ground state.", "The gap of an oxide of Zn, Cd, In or tetravalent Sn in r²SCAN is often half the real one."], "structure": {"cell": {"a": 6.625, "b": 6.818, "c": 6.439}, "sites": [["Sc", "4k", 0, 0, 0.2432], ["In", "2b", 0.5, 0, 0], ["I", "2c", 0.5, 0, 0.5], ["O", "4g", 0.1912, 0, 0], ["O", "4h", 0.2168, 0, 0.5], ["O", "8n", 0, 0.3119, 0.2854]], "relaxed_in": "r²SCAN", "starting_structure": "a calculated one from the Alexandria database"}, "values": {"r²SCAN_gap_without_the_coupling_eV": 2.29, "r²SCAN_gap_with_the_coupling_eV": 2.3, "valence_top_at": "Γ", "conduction_bottom_at": "Γ", "valence_spin_splitting_meV": 0, "valence_spin_splitting_coefficient_α_eV_Å": 0, "conduction_spin_splitting_meV": 0, "conduction_spin_splitting_coefficient_α_eV_Å": 0}, "ground_state": {"method": "r²SCAN", "program": "dft", "energy_above_hull_meV_per_atom": 0, "magnetic_order": "none"}, "notes_on_the_results": {"notes": ["Without the coupling, neither edge is a threefold level that lies clear of the other bands, so no split-off energy is given."]}, "run_times": {"this_property": ["r²SCAN+SOC single point with band energies (12 atoms, 72 k-points, with a search for the band edges over many further k-points): 11 s on 16 vCPUs (Intel Xeon)."]}}